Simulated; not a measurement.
{"formula": "Y2BiGaS6", "space_group": "P2_1/m", "property": "refractive index and optical absorption", "method": {"name": "r²SCAN+rVV10 by independent particles, moved to HSE06's gap, without excitons, local fields, phonons or spin–orbit coupling", "program": "dft", "known_error": "In our tests on 54 crystals with direct gaps over 1.2 eV, it missed the refractive index measured below the gap by 3% on average, while Abbe numbers were about a quarter too high, and absorption near the edge was often only half the measured."}, "notes": ["Local fields would lower the index and the absorption most for light polarised perpendicular to its layers. In our tests on four layered semiconductors, that index less the one within the layers was 0.2 to 0.6 too high, so a large birefringence may be half the real one, and a small one many times too small or of the wrong sign. If p, d or f levels of Bi form a band edge, spin–orbit coupling mixes them, which can brighten a weak or forbidden transition, though not one that parity forbids, and can shrink the spread between polarisations.", "The onsets share the error of HSE06's gap. In our tests on 56 compounds of Tl, Pb or Bi, HSE06 without spin–orbit coupling missed the measured gap by 0.5 eV on average, and was usually too wide.", "Coordinates of k are in the reciprocal axes of the conventional cell.", "The remaining notes are on the crystal's structure and ground state.", "Without spin–orbit coupling, the gap in r²SCAN+rVV10 of a compound of Pb, Bi or Po can be far wider than the real one, as it is in PbTe and Bi₂Te₃.", "With spin–orbit coupling a gap in r²SCAN+rVV10 is usually too narrow, so it needn't be nearer the real one than the gap without."], "caution": "Some of these results are doubtful; see the notes after them.", "structure": {"cell": {"a": 11.39, "b": 3.888, "c": 12.734, "beta": 116.54}, "sites": [["Y", "2e", 0.0591, 0.25, 0.1474], ["Y", "2e", 0.2571, 0.25, 0.7239], ["Bi", "2e", 0.4112, 0.25, 0.1111], ["Ga", "2e", 0.8224, 0.25, 0.5966], ["S", "2e", 0.0317, 0.25, 0.7572], ["S", "2e", 0.2723, 0.25, 0.3716], ["S", "2e", 0.499, 0.25, 0.7306], ["S", "2e", 0.6411, 0.25, 0.1032], ["S", "2e", 0.842, 0.25, 0.9369], ["S", "2e", 0.8453, 0.25, 0.4321]], "relaxed_in": "r²SCAN+rVV10", "starting_structure": "a calculated one from the Open Quantum Materials Database"}, "values": {"refractive_index_at_long_wavelengths": 2.52, "electronic_permittivity": 6.34, "refractive_index_at_589_nm": 2.7, "refractive_index_at_589_nm_by_polarisation": {"at 9° from a": 2.63, "nearly perpendicular to the ab plane": 2.68, "along b": 2.78}, "birefringence_at_long_wavelengths": 0.122, "birefringence_at_589_nm": 0.145, "abbe_number": 10, "onset_of_direct_absorption_at_1_per_μm_eV": 2.85, "onset_above_band_gap_eV": 0.07, "onset_of_direct_absorption_at_10_per_μm_eV": 3.61, "direct_absorption_at_589_nm_per_μm": 0, "efficiency_of_an_ideal_solar_cell_0.5_μm_thick_by_direct_absorption_percent": 5.5}, "ground_state": {"method": "r²SCAN+rVV10", "program": "dft", "energy_above_hull_meV_per_atom": 44, "magnetic_order": "none"}, "notes_on_the_results": {"notes": ["Every transition is moved up by 0.48 eV, which makes the least direct gap 2.85 eV, as in HSE06. The band gap in HSE06 is 2.78 eV, and without phonons nothing is absorbed between the two.", "The transition across r²SCAN+rVV10's least direct gap, at a point near k = (0.27, 0, 0.27), is weak: its Kane energy 2|p|²/m is 0.63 eV, as a mean over polarisations. The first transition at that point whose mean Kane energy is 1 eV or more lies 1.09 eV higher.", "Some polarisation reaches 1 per μm at 2.85 eV, and at 3.16 eV all of them do, a spread of 0.32 eV. The first polarisation lies nearly perpendicular to the ab plane and the last along b, 90° apart.", "Up to 10 eV, the mean ε₂, smoothed, has a peak of 11 at 5.3 eV.", "Sunlight (AM1.5G) offers 3.2 mA/cm² above the band gap of 2.78 eV, of which a film 500 nm thick on a mirror, with no reflection at its front, absorbs 2.4 by direct transitions. With only the radiative loss of a perfect absorber with that gap, a film's efficiency would be 5.5%.", "Spin–orbit coupling, which is left out, narrows the least direct gap by 0.52 eV, and may move the onsets by as much. The Abbe number would be lower, with the edge so near to blue light. A solar cell's efficiency could be far from this one."]}, "run_times": {"this_property": ["HSE06 single point with band energies (20 atoms, 18 k-points, bands at 9 k-points): 47 s on 16 vCPUs (AMD EPYC).", "r²SCAN+rVV10 single point with independent-particle optics, 2 runs (20 atoms, 40 k-points): 25 s (1 k-point for the optics, 55 empty bands) and 3.2 min (112 empty bands) on 16 vCPUs (AMD EPYC).", "Together these used 71 vCPU-minutes."]}}